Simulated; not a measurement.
{"formula": "HoRuGa3", "space_group": "Pm-3m", "property": "electron–phonon coupling and superconductivity", "method": {"name": "Harmonic phonons and their coupling to the electrons by linear response in r²SCAN, without spin–orbit coupling, and then the isotropic Eliashberg equations, with an assumed μ* of 0.13, the conventional value (arXiv:cond-mat/9604124), which we take at the phonons' root mean square energy", "program": "our DFT code", "known_error": "In our tests on 39 superconductors it gave 0.3 to 5.5 times the measured transition temperature, and typically 1.3 times, on 20 its λ was typically 1.5 times the value inferred from experiment, and a few metals that hardly superconduct, or don't, got transitions of up to 12 K, but no crystal in those tests has 4f moments."}, "notes": ["The mesh of phonons stands for a supercell 13 Å wide. The electrons' smearing of 0.4 eV, with which the phonons were calculated, can hide a weak charge-density wave. For the sums over the Fermi surface, the phonons and their coupling were interpolated onto a much denser mesh.", "The 4f moments of Ho, which would break the pairs and could remove any transition, are left out.", "A transition temperature of zero means that none was found down to 0.1 K.", "Our own script gets the gap at 0 K, which is Δ and not 2Δ, from the isotropic transition by Mitrović's fit, the coherence length from that gap, and the penetration depth from λ and the plasma energy, as means over directions for a crystal without defects.", "The remaining notes are on the crystal's structure and ground state.", "Ho is calculated as trivalent, with its 4f electrons held in the core, so their moment and levels are left out. Its PAW file is pslibrary's, regenerated with an added f projector that was set by agreement with VASP."], "caution": "Some of these results are doubtful; see the notes after them.", "structure": {"cell": {"a": 6.358}, "sites": [["Ho", "3c", 0, 0.5, 0.5], ["Ru", "3d", 0.5, 0, 0], ["Ga", "1b", 0.5, 0.5, 0.5], ["Ga", "8g", 0.2107, 0.2107, 0.2107]], "relaxed_in": "r²SCAN", "starting_structure": "a calculated one from the Materials Project"}, "values": {"electron_phonon_coupling_lambda": 0.41, "lambda_by_the_element_that_moves": {"Ho": 0.11, "Ru": 0.08, "Ga": 0.22}, "three_lowest_branches_share_of_lambda_percent": 16, "most_strongly_coupled_share_of_the_zone_that_gives_half_of_lambda_percent": 44, "superconducting_temperature_without_4f_moments_K": 0.27, "superconducting_temperature_at_other_mu_star_without_4f_moments_K": {"0.10": 0.62, "0.16": 0}, "superconducting_temperature_anisotropic_without_4f_moments_K": 0.26, "superconducting_temperature_by_mcmillans_formula_without_4f_moments_K": 0.32, "superconducting_temperature_by_allen_and_dynes_formula_without_4f_moments_K": 0.33, "superconducting_gap_without_4f_moments_meV": 0.04, "london_penetration_depth_without_4f_moments_nm": 65, "coherence_length_without_4f_moments_nm": 1800, "sommerfeld_coefficient_with_phonon_enhancement_mJ_per_K2_per_mol_of_formula_units": 5.7, "states_of_both_spins_at_fermi_level_per_eV_per_atom": 0.35, "plasma_energy_eV": 3.6, "root_mean_square_fermi_speed_1e6_m_per_s": 0.49, "coupling_weighted_logarithmic_mean_phonon_energy_meV": 13, "coupling_weighted_root_mean_square_phonon_energy_meV": 16, "lambda_times_mean_square_phonon_energy_meV2": 110, "phonon_energy_below_which_half_of_lambda_lies_meV": 14, "highest_phonon_energy_meV": 31}, "ground_state": {"method": "r²SCAN", "program": "our DFT code", "energy_above_hull_meV_per_atom": 0, "magnetic_order_without_4f_moments": "none"}, "notes_on_the_results": {"notes": ["The anisotropic transition temperature is from equations that let the gap vary over the Fermi surface, and follow the density of states away from the Fermi level. At a quarter of that temperature, the middle 90% of the states at the Fermi level have gaps of 0.033 to 0.044 meV, a spread of 29% of their mean. With a transition under 1 K, that spread is unsure, and isn't among the values.", "With an eighth of the points on the mesh for the Fermi surface, λ comes out within 1%, and the transition within 0.1 K. The density of states on the mesh for the Fermi surface is 7% above the converged one, so λ is probably about as much too high. The figure that is given for the states at the Fermi level is the converged one, and not the mesh's. There were 3 runs, in which the phonons' mesh, the k-points and the Fermi surface's mesh stood for supercells of the following widths. At 11, 33 and 88 Å, the softest phonons depended much on their interpolation, and λ was 0.40. At 13, 38 and 102 Å, the Fermi surface wasn't well resolved, and λ was 0.41. The run at 13, 38 and 140 Å gave this result."]}, "run_times": {"this_property": ["Our DFT code, r²SCAN single point, 2 runs (15 atoms): 12 s (32 k-points) and 23 s (500 k-points) on 4 vCPUs (Intel Xeon).", "Our DFT code, r²SCAN relaxation (15 atoms, 256 k-points, 4 steps): 12 s on 16 vCPUs (Intel Xeon).", "Our DFT code, r²SCAN DFPT electron–phonon coupling with its ground state, Boltzmann resistivity and Eliashberg equations (15 atoms, 108 k-points, 4-point q-mesh, 2,048-point fine k- and q-mesh): 70 min on 32 vCPUs (Intel Xeon).", "Our DFT code, r²SCAN DFPT electron–phonon coupling with its ground state, Boltzmann resistivity and Eliashberg equations, 2 runs (15 atoms, 6×6×6 k-mesh, 2×2×2 q-mesh): 12 min (22×22×22 fine k- and q-mesh) and 13 min (16×16×16 fine k- and q-mesh) on 60 vCPUs (Intel Xeon).", "Together these used 62 vCPU-hours."]}}